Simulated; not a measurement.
{"formula": "Ir2Ga", "space_group": "P2/m", "property": "plasma frequency and Fermi velocity", "method": {"name": "r²SCAN", "program": "The DFT code and BoltzTraP2 26.3.1", "known_error": "In our tests on 28 metals, its plasma frequencies missed the measured ones by 13% in the median and were mostly too high, most of all in the magnets Fe and FeSn, at 1.7 and 2.6 times the measured."}, "notes": ["BoltzTraP2 interpolated the bands from 1775 irreducible k-points. The sums over the Fermi surface are at 300 K, without spin–orbit coupling. The plasma frequency is Drude's, unscreened. All electrons are taken to have one mean free path λ, which isn't calculated. Correlations that make electrons heavier are left out."], "structure": {"cell": {"a": 4.626, "b": 2.804, "c": 6.572, "beta": 98.6}, "sites": [["Ir", "1a", 0, 0, 0], ["Ir", "1e", 0.5, 0.5, 0], ["Ir", "2m", 0.2669, 0, 0.6545], ["Ga", "2n", 0.2258, 0.5, 0.3223]], "relaxed_in": "r²SCAN", "starting_structure": "a calculated one from the Alexandria database"}, "values": {"plasma_frequency_eV": 5.84, "rms_fermi_velocity_1e5_m_per_s": 6.5, "resistivity_times_mean_free_path_1e-16_ohm_m2": 9.84, "lowest_plasma_frequency_eV": 4.76, "highest_plasma_frequency_eV": 6.66, "resistivity_times_mean_free_path_along_best_axis_1e-16_ohm_m2": 7.43, "resistivity_times_mean_free_path_along_worst_axis_1e-16_ohm_m2": 14.8}, "ground_state": {"method": "r²SCAN", "program": "dft", "energy_above_hull_meV_per_atom": 32, "magnetic_order": "none"}, "notes_on_the_results": {"notes": ["The plasma frequency is 6.66 eV along b, 5.95 at 3° from a and 4.76 at 3° from the normal to the ab plane, with a root mean square of 5.84. On their own k-mesh, these sums have 0.43 states per eV and atom at the Fermi level.", "The resistivity times λ is 7.43 × 10⁻¹⁶ Ω m² along b, 9.76 along a and 14.8 normal to the ab plane, with a harmonic mean of 9.84."]}, "run_times": {"this_property": ["r²SCAN single point with band energies (6 atoms, 490 k-points, bands at 246 k-points): 18 s on 4 vCPUs (AMD EPYC).", "r²SCAN single point with band energies, 4 runs (6 atoms, 490 k-points): from 10 s (bands at 648 k-points) to 18 s (bands at 1,775 k-points) on 16 vCPUs, summing to 52 s.", "BoltzTraP2, band interpolation and Boltzmann transport, 3 runs (6 atoms, 6 bands): from 10 s (246 irreducible k-points) to 22 s (1,775 irreducible k-points) on 4 vCPUs (AMD EPYC), summing to 44 s.", "Together these used 18 vCPU-minutes."]}}